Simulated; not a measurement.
{"formula": "RuPdPt6", "space_group": "P4/mmm", "property": "magnetocrystalline anisotropy and orbital moments", "method": {"name": "r²SCAN with spin–orbit coupling, in the projected form, by second variation, summed by tetrahedra", "program": "dft", "known_error": "On 20 ferromagnetic metals in our tests, given their measured structures and orders, it had the measured easy direction for 16 and the anisotropy constant within a factor of two for 10, but another order can reverse its sign. r²SCAN has no unique form for spins that can tilt. On 60 random magnets with small cells, in the DFT code but with smearing, older PAW data and coarser k-meshes, the spin–orbit part in its multicollinear form, which we trust less, differed from the projected form's by a median of 21%, and had the other sign for 6. In the projected form, second variation came within 10% of self-consistent runs for 56 of the 58 of those that had both."}, "notes": ["In the calculated order, spins are opposed in half of the Ru–Ru pairs at 3.93 Å and in all at 5.55 Å. The real crystal's pattern can be another.", "With so heavy an element, second variation can be a third off a self-consistent result.", "The anisotropy is for 0 K, and includes the dipolar energy. We haven't tested the orbital moments against measurements.", "An element's sites are numbered as they come in the structure.", "The remaining notes are on the crystal's structure and ground state.", "The magnetic orders were compared without spin–orbit coupling, which is strong on Ru, and can change which is lowest.", "r²SCAN can give a metal moments that are too large, or that the real one lacks, and can choose the wrong order."], "structure": {"cell": {"a": 3.925, "c": 7.835}, "sites": [["Ru", "1a", 0, 0, 0], ["Pd", "1b", 0, 0, 0.5], ["Pt", "1c", 0.5, 0.5, 0], ["Pt", "1d", 0.5, 0.5, 0.5], ["Pt", "4i", 0, 0.5, 0.2456]], "relaxed_in": "r²SCAN", "starting_structure": "a calculated one from the Alexandria database"}, "values": {"anisotropy_constant_MJ_per_m3": 2.98, "anisotropy_energy_meV_per_magnetic_atom": 2.2, "easy_axis": "a", "hard_axis": "b", "direction_is_clear_of_the_k_point_error": true, "orbital_moments_μB": {"spins along a": {"Ru": 0.075, "Pd": 0.014, "Pt3": -0.005}, "spins along c": {"Ru": 0.085, "Pd": 0.006, "Pt3": -0.003}}}, "ground_state": {"method": "r²SCAN", "program": "dft", "energy_above_hull_meV_per_atom": 7, "magnetic_order": "antiferromagnetic"}, "notes_on_the_results": {"notes": ["Spin–orbit coupling is added to the collinear state by second variation. In r²SCAN the spin moments within atomic spheres are Ru ±1.75; Pt3 ±0.07 and 0.00 μB.", "The easiest direction is a. Spins along c cost 2.24 meV per magnetic atom more, and along b, the hardest, 6.52. The barrier between the first two is K = 2.98 MJ/m³, to within about 0.16 from the k-points and how they are summed. The order has less symmetry than the crystal, and this is for the domain whose spins are reversed by the shortest step along b and kept by that along a.", "In meV per magnetic atom, the energy along c less that along a is made of +1.99 from spin–orbit coupling in second variation with smearing, +0.25 from removing the smearing and +0.00 from the dipolar fields between the atoms (without a sample's shape). Half the change in each element's spin–orbit energy is Ru −0.78, Pd −0.50, Pt +2.99. That splits what two elements cause together equally between them, and would add up to the first part if second order were exact.", "Orbital moments are means over a site's atoms, projected on orthogonalised (Löwdin) atomic orbitals, in second variation, and positive where parallel to the atom's spin.", "The dipolar part is summed over the spin density of the run without spin–orbit coupling. It leaves out each atom's field on itself, taking an atom to be all the points that lie nearest to it.", "In its projected form, r²SCAN sees the spin density only along the direction that is being tested, so a tilt of the spins away from that direction has no exchange field.", "The finest k-mesh has 6,750 points. The directions' energies are summed on it by tetrahedra, which have no smearing but converge more slowly with the k-mesh. The density, the spin and orbital moments and the elements' shares have a Gaussian smearing of 0.1 eV. The PAW data and the cutoff, of 627 eV, are the defaults of the DFT code."]}, "run_times": {"this_property": ["r²SCAN single point (16 atoms, 250 k-points, spin-polarised): 52 s on 8 vCPUs (Intel Xeon).", "NumPy and SciPy, dipolar sum over the spin density: 6 s on 8 vCPUs (Intel Xeon).", "r²SCAN single point with force-theorem magnetic anisotropy, continued from the converged state, 2 runs (16 atoms, 250 k-points, spin-polarised): 11 min (2,000-point k-mesh for the non-self-consistent bands) and 25 min (6,750-point k-mesh for the non-self-consistent bands) on 8 vCPUs (Intel Xeon).", "Together these used 4.9 vCPU-hours."]}}